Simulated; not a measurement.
{"formula": "Mg2WO5", "space_group": "Cmcm", "property": "phonon spectrum", "method": {"name": "harmonic phonons by finite displacements in r²SCAN", "program": "Our DFT code for the forces and phonopy 4.13 for the interpolation, with our own scripts for the force constants and sums", "known_error": "In our tests of r²SCAN, 11 of 136 crystals with a measured structure had an imaginary mode, and in 7 crystals whose lowest mode was at 20i to 73i cm⁻¹, VASP's lay within 9 cm⁻¹ of it."}, "notes": ["The LO–TO splitting is from Born charges and ε∞ found by perturbation theory in our DFT code with r²SCAN.", "The optical frequencies at Γ are without the shift of the longitudinal modes.", "The zone's boundary is listed only where a wave doubles the cell.", "A negative frequency is an imaginary one.", "Wavevectors q are in the reciprocal axes of the conventional cell. After ≡ comes the shortest equivalent one.", "The values leave out spin–orbit coupling.", "The remaining notes are on the crystal's structure and ground state.", "The gap in r²SCAN is typically 20 to 30% too narrow, by our tests."], "caution": "Some of these results are doubtful; see the notes after them.", "values": {"has_imaginary_modes": null, "highest_frequency_cm-1": 937, "optical_frequencies_at_gamma_cm-1": [13, 30, 89, 114, 138, 156, 194, 195, 208, 213, 230, 253, 257, 268, 281, 281, 285, 286, 294, 317, 344, 344, 357, 374, 386, 390, 395, 415, 458, 470, 484, 538, 539, 561, 562, 566, 575, 580, 607, 673, 678, 729, 860, 860, 889], "highest_longitudinal_frequency_at_gamma_cm-1": 916, "frequencies_at_zone_boundary_cm-1": {"q = (1, 0, 0) ≡ (0, 1, 0)": [-4, 7, 96, 100, 103, 105, 114, 125, 153, 196, 203, 219, 228, 235, 239, 242, 250, 270, 272, 297, 299, 314, 316, 322, 337, 345, 351, 382, 390, 429, 463, 467, 471, 484, 526, 532, 539, 562, 571, 607, 612, 673, 679, 708, 727, 832, 896, 914], "q = (1, 0, 1/2) ≡ (0, 1, 1/2)": [6, 6, 80, 80, 120, 120, 131, 131, 170, 170, 217, 217, 234, 234, 235, 235, 258, 258, 298, 298, 300, 300, 314, 314, 340, 340, 366, 366, 414, 414, 462, 462, 474, 474, 531, 531, 552, 552, 595, 595, 640, 640, 676, 676, 790, 790, 907, 907], "q = (0, 0, 1/2)": [15, 15, 52, 52, 105, 105, 111, 111, 161, 161, 181, 181, 249, 249, 266, 266, 271, 271, 284, 284, 299, 299, 335, 335, 365, 365, 390, 390, 402, 402, 472, 472, 476, 476, 550, 550, 557, 557, 571, 571, 616, 616, 676, 676, 843, 843, 880, 880], "q = (1/2, 1/2, 0)": [63, 101, 103, 109, 122, 146, 148, 152, 185, 201, 212, 226, 235, 236, 295, 299, 299, 301, 308, 316, 334, 342, 349, 356, 358, 371, 380, 382, 383, 400, 419, 429, 506, 507, 541, 544, 548, 558, 578, 593, 594, 600, 721, 739, 815, 816, 933, 937], "q = (1/2, 1/2, 1/2)": [91, 91, 112, 112, 130, 130, 141, 141, 198, 198, 223, 223, 249, 249, 275, 275, 302, 302, 312, 312, 336, 336, 362, 362, 368, 368, 378, 378, 386, 386, 424, 424, 507, 507, 543, 543, 552, 552, 585, 585, 599, 599, 731, 731, 816, 816, 935, 935]}, "dispersion_cm-1": {"(ζ, 0, 0)": {"ζ = 0": [0, 0, 0, 13, 89, 113, 138, 156, 177, 194, 195, 208, 213, 230, 253, 257, 268, 281, 281, 285, 286, 312, 317, 344, 344, 357, 374, 386, 390, 395, 415, 458, 484, 538, 539, 561, 562, 566, 575, 580, 607, 612, 678, 729, 860, 860, 860, 889], "ζ = 1/12*": [-29, 28, 54, 67, 90, 118, 125, 157, 188, 188, 199, 210, 219, 243, 252, 254, 260, 269, 275, 295, 306, 315, 325, 344, 345, 360, 373, 380, 386, 394, 414, 447, 482, 537, 543, 557, 562, 569, 572, 583, 610, 614, 685, 728, 854, 857, 866, 896], "ζ = 1/2*": [68, 103, 112, 115, 118, 132, 142, 169, 174, 188, 210, 213, 239, 253, 296, 297, 301, 313, 321, 322, 323, 332, 344, 348, 358, 365, 381, 388, 393, 402, 421, 423, 502, 515, 542, 543, 545, 554, 581, 591, 593, 602, 721, 740, 815, 817, 935, 935], "ζ = 1": [-4, 7, 96, 100, 103, 105, 114, 125, 153, 196, 203, 219, 228, 235, 239, 242, 250, 270, 272, 297, 299, 314, 316, 322, 337, 345, 351, 382, 390, 429, 463, 467, 471, 484, 526, 532, 539, 562, 571, 607, 612, 673, 679, 708, 727, 832, 896, 914]}, "(0, ζ, 0)": {"ζ = 0": [0, 0, 0, 13, 30, 89, 113, 138, 156, 194, 195, 209, 213, 230, 253, 257, 268, 281, 281, 285, 286, 294, 317, 344, 344, 357, 374, 390, 395, 415, 430, 458, 470, 484, 538, 539, 561, 566, 570, 575, 607, 673, 678, 721, 729, 860, 889, 916], "ζ = 1/3*": [-30, 14, 32, 66, 69, 93, 130, 136, 142, 195, 202, 209, 211, 216, 253, 262, 265, 279, 281, 290, 294, 296, 319, 325, 340, 346, 382, 389, 403, 408, 439, 460, 469, 484, 537, 538, 553, 562, 569, 592, 607, 672, 679, 716, 728, 854, 891, 915], "ζ = 1/2": [-5, 13, 54, 83, 85, 96, 127, 132, 151, 185, 208, 209, 214, 214, 251, 256, 270, 278, 278, 285, 295, 304, 318, 319, 333, 342, 382, 390, 402, 412, 451, 464, 468, 484, 530, 538, 544, 562, 569, 602, 607, 673, 679, 713, 728, 846, 893, 915], "ζ = 1": [-4, 7, 96, 100, 103, 105, 114, 125, 153, 196, 203, 219, 228, 235, 239, 242, 250, 270, 272, 297, 299, 314, 316, 322, 337, 345, 351, 382, 390, 429, 463, 467, 471, 484, 526, 532, 539, 562, 571, 607, 612, 673, 679, 708, 727, 832, 896, 914]}, "(0, 0, ζ)": {"ζ = 0": [0, 0, 0, 13, 30, 89, 123, 138, 156, 194, 195, 208, 213, 230, 257, 268, 280, 281, 285, 286, 294, 317, 327, 344, 344, 374, 386, 389, 395, 415, 458, 470, 484, 489, 538, 539, 561, 562, 575, 580, 607, 620, 673, 678, 836, 860, 860, 889], "ζ = 1/4*": [13, 15, 28, 52, 61, 81, 130, 136, 158, 164, 186, 199, 234, 244, 254, 274, 277, 278, 280, 287, 291, 311, 329, 340, 353, 372, 389, 389, 396, 411, 462, 472, 481, 483, 542, 545, 558, 563, 574, 574, 611, 619, 674, 678, 838, 851, 871, 886], "ζ = 1/2": [15, 15, 52, 52, 105, 105, 111, 111, 161, 161, 181, 181, 249, 249, 266, 266, 271, 271, 284, 284, 299, 299, 335, 335, 365, 365, 390, 390, 402, 402, 472, 472, 476, 476, 550, 550, 557, 557, 571, 571, 616, 616, 676, 676, 843, 843, 880, 880]}}, "density_of_states": {"bin_width_cm-1": 50, "percent_of_modes": [1, 6, 7, 7, 9, 8, 12, 11, 5, 2, 7, 9, 3, 1, 3, 1, 3, 1, 4], "percent_imaginary": 0.1}, "mean_frequency_cm-1": null, "zero_point_energy_meV_per_atom": null, "vibrational_entropy_J_per_K_mol_atoms": null, "isochoric_heat_capacity_J_per_K_mol_atoms": null}, "structure": {"cell": {"a": 3.804, "b": 10.061, "c": 10.006}, "sites": [["Mg", "8f", 0, 0.1426, 0.0576], ["W", "4c", 0, 0.8223, 0.25], ["O", "4c", 0, 0.2838, 0.25], ["O", "8f", 0, 0.0446, 0.6243], ["O", "8f", 0, 0.2995, 0.5947]], "relaxed_in": "r²SCAN", "starting_structure": "a calculated one from the Alexandria database"}, "ground_state": {"method": "r²SCAN", "program": "our DFT code", "energy_above_hull_meV_per_atom": 74, "magnetic_order": "none"}, "notes_on_the_results": {"notes": ["The force constants are from frozen waves at 6 distinct wavevectors, on a superlattice that is at least 7 Å across. One more wave was calculated, where the interpolation was imaginary.", "It isn't settled whether any mode is imaginary. The lowest calculated mode is 5i cm⁻¹ at q = (0, 1/2, 0). That mode's stiffness is within the calculation's noise of zero. It has 96% of its kinetic energy on W, and moves the atoms mostly along a. W moves furthest.", "The sums over the modes don't count as values, since they need every mode to be real, which is in doubt. With every imaginary mode, which is 0.1% of all, taken as a real one of the same size, the sums over the zone give a mean frequency of 390 cm⁻¹, a zero-point energy of 72.6 meV per atom, and at 298 K an entropy of 18.0 and a heat capacity of 18.3 J/(K·mol of atoms).", "The dispersion's lines are in the reciprocal axes of the conventional cell, and run from Γ up to the wave that doubles the primitive cell. A point with * is interpolated, which is least sure for the lowest branches, and can make a real mode imaginary. At ζ = 0 the longitudinal modes have their shift for that direction. On a superlattice under 10 Å across, a low mode with * can be off by half or more, as one was in our test of HfVGe. A mode with * that lies below the lowest calculated one may be the interpolation's own error. Here the interpolation may well make the lowest modes too soft."]}, "run_times": {"this_property": ["Our DFT code, r²SCAN single point, 18 runs (16 atoms): from 14 s to 32 s (both of those: 96 k-points) on 4 vCPUs (AMD EPYC), summing to 7.6 min.", "Our DFT code, r²SCAN single point, 57 runs: from 13 s (32 atoms, 48 k-points) to 57 s (64 atoms, 20 k-points) on 16 vCPUs (AMD EPYC), summing to 19 min.", "Our DFT code, r²SCAN DFPT permittivity and Born charges with their ground state (16 atoms, 48 k-points, further k-points of its own for the field's response): 13 s on 16 vCPUs (AMD EPYC).", "phonopy, phonon spectrum and thermal properties from given force constants (16 atoms): 5 s on 4 vCPUs (AMD EPYC).", "phonopy, phonon density of states from given force constants (16 atoms): 3 s on 4 vCPUs (AMD EPYC).", "phonopy, phonon dispersion from given force constants (16 atoms): 2 s on 4 vCPUs (AMD EPYC).", "Together these used 5.6 vCPU-hours."]}}